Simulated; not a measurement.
{"formula": "KLiN2H4S2O6", "space_group": "P2_1", "property": "refractive index and optical absorption", "method": {"name": "r²SCAN by independent particles, moved to HSE06's gap, without excitons, local fields, phonons or spin–orbit coupling", "program": "dft", "known_error": "In our tests on 54 crystals with direct gaps over 1.2 eV, it missed the refractive index measured below the gap by 3% on average, while Abbe numbers were about a quarter too high, and absorption near the edge was often only half the measured."}, "notes": ["The onsets share the error of HSE06's gap. In our tests on 19 crystals other than halides to which it gave over 6 eV, HSE06 missed the measured gap, mostly an edge of absorption, by 0.65 eV on average, and was usually too narrow.", "The remaining notes are on the crystal's structure and ground state.", "The gap in r²SCAN is typically 20 to 30% too narrow, by our tests."], "values": {"refractive_index_at_long_wavelengths": 1.53, "electronic_permittivity": 2.35, "refractive_index_at_589_nm": 1.54, "birefringence_at_long_wavelengths": 0.007, "birefringence_at_589_nm": 0.008, "abbe_number": 80, "onset_of_direct_absorption_at_1_per_μm_eV": 8.15, "onset_above_band_gap_eV": 0.86, "onset_of_direct_absorption_at_10_per_μm_eV": 9.29, "direct_absorption_at_589_nm_per_μm": 0, "efficiency_of_an_ideal_solar_cell_0.5_μm_thick_by_direct_absorption_percent": 0.0}, "structure": {"cell": {"a": 5.18, "b": 8.461, "c": 8.836, "beta": 105.15}, "sites": [["K", "2a", 0.2039, 0, 0.0379], ["Li", "2a", 0.0979, 0.6892, 0.6581], ["N", "2a", 0.4128, 0.3092, 0.7375], ["N", "2a", 0.4462, 0.4518, 0.4266], ["H", "2a", 0.3268, 0.5476, 0.4291], ["H", "2a", 0.3569, 0.9827, 0.5408], ["H", "2a", 0.46, 0.3397, 0.6356], ["H", "2a", 0.4897, 0.2011, 0.7771], ["S", "2a", 0.0857, 0.308, 0.7055], ["S", "2a", 0.3608, 0.3701, 0.25], ["O", "2a", 0.0022, 0.4734, 0.6789], ["O", "2a", 0.0339, 0.7116, 0.4337], ["O", "2a", 0.0334, 0.243, 0.8465], ["O", "2a", 0.0777, 0.3307, 0.2264], ["O", "2a", 0.4033, 0.4822, 0.1333], ["O", "2a", 0.4727, 0.7288, 0.738]], "relaxed_in": "r²SCAN", "starting_structure": "a measured one from the Crystallography Open Database"}, "ground_state": {"method": "r²SCAN", "program": "dft", "energy_above_hull_meV_per_atom": 74, "magnetic_order": "none"}, "notes_on_the_results": {"notes": ["Every transition is moved up by 1.14 eV, which makes the least direct gap 7.38 eV, as in HSE06. The band gap in HSE06 is 7.30 eV, and without phonons nothing is absorbed between the two.", "The transition across r²SCAN's least direct gap, at Γ, is weak: its Kane energy 2|p|²/m is 0.17 eV, as a mean over polarisations. The first transition at that point whose mean Kane energy is 1 eV or more lies 1.64 eV higher.", "Direct absorption that is under 1 per μm, but can still matter in a thick piece, begins at the least direct gap of 7.38 eV.", "Some polarisation reaches 1 per μm at 7.78 eV, and at 8.52 eV all of them do, a spread of 0.74 eV. The first polarisation lies nearly perpendicular to the ab plane and the last nearly perpendicular to the bc plane, 72° apart.", "Up to 14 eV, the mean ε₂, smoothed, has a peak of 3.1 at 11.4 eV."]}, "run_times": {"this_property": ["HSE06 single point with band energies (32 atoms, 20 k-points, bands at 6 k-points): 47 s on 16 vCPUs (AMD EPYC).", "r²SCAN single point with independent-particle optics, 2 runs (32 atoms, 48 k-points): 13 s (1 k-point for the optics, 61 empty bands) and 3.7 min (91 empty bands) on 16 vCPUs (AMD EPYC).", "Together these used 75 vCPU-minutes."]}}